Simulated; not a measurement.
{"formula": "Ti3Fe4P4", "space_group": "Immm", "property": "electric field gradients and quadrupole couplings", "method": {"name": "r²SCAN", "program": "dft", "known_error": "In our tests on 74 crystals, none a known magnet or with a U, 83 quadrupole couplings lay typically 10% from the measured ones, but small ones can be far off, and in four salts with nearly degenerate d orbitals Fe's Mössbauer splittings were mostly 1.6 to 3 times too large."}, "notes": ["The gradients are for atoms at rest. Vzz is the tensor's principal value of largest size. A coupling is the size of eQVzz/h, for the isotope's tabulated quadrupole moment Q (Stone, IAEA, INDC(NDS)-0833, 2021). A site's number counts its element's sites in the structure's order.", "The gradients are those of the magnetic state, whose order, uneven filling of the orbitals or slight distortion can give a site a gradient or an asymmetry that the structure's symmetry forbids. Where it makes a site's atoms differ, the largest is given. An NQR line leaves out the hyperfine field of that order, which would split it.", "The remaining notes are on the crystal's structure and ground state.", "r²SCAN puts the magnetic metals Cr, Fe and Co too low in energy beside many of their compounds, so one that has been made can seem unstable, most of all where that element is among its competing phases.", "r²SCAN can give a metal moments that are too large, or that the real one lacks, and can choose the wrong order."], "caution": "Some of these results are doubtful; see the notes after them.", "structure": {"cell": {"a": 3.571, "b": 6.338, "c": 11.825}, "sites": [["Ti", "2a", 0, 0, 0], ["Ti", "4j", 0.5, 0, 0.3823], ["Fe", "8l", 0, 0.3028, 0.3245], ["P", "4h", 0, 0.206, 0.5], ["P", "4i", 0, 0, 0.2211]], "relaxed_in": "r²SCAN", "starting_structure": "a calculated one from the Alexandria database"}, "values": {"sites": {"Ti1": {"Vzz_1e21_V_per_m2": -2.86, "asymmetry": 0.55, "Vzz_axis": "towards a neighbouring P", "isotope": "49Ti", "quadrupole_coupling_size_MHz": 17.1, "highest_NQR_line_MHz": 3.55}, "Ti2": {"Vzz_1e21_V_per_m2": -3.15, "asymmetry": 0.0, "Vzz_axis": "along c (towards a neighbouring Ti)", "isotope": "49Ti", "quadrupole_coupling_size_MHz": 18.8, "highest_NQR_line_MHz": 4.03}, "Fe": {"Vzz_1e21_V_per_m2": -1.3, "asymmetry": 0.93}, "P1": {"Vzz_1e21_V_per_m2": -4.71, "asymmetry": 0.93}, "P2": {"Vzz_1e21_V_per_m2": -1.88, "asymmetry": 0.72}}}, "ground_state": {"method": "r²SCAN", "program": "dft", "energy_above_hull_meV_per_atom": 80, "magnetic_order": "antiferromagnetic"}, "notes_on_the_results": {"notes": ["At Fe, P1 and P2, a coarser mesh of k-points may change the gradient by up to a quarter, or by 0.04 × 10²¹ V/m² where it is small.", "Where the asymmetry is near 1, Vzz's sign and axis say little.", "The remaining notes are on the crystal's structure and ground state.", "In its magnetic order, a distortion strains the crystal by up to 0.3% and shifts atoms by up to 0.01 Å, which is averaged out in the structure that is given."]}, "run_times": {"this_property": ["r²SCAN single point with electric field gradients, 2 runs (22 atoms, spin-polarised): 81 s (360 k-points) and 3.1 min (768 k-points) on 16 vCPUs (AMD EPYC)."]}}